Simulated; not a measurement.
{"material": "amorphous H₄₀Si₃₇B₁₈C₅ at 2.195 g/cm³", "nominal_atomic_percent": {"B": 18.0, "C": 5.0, "H": 40.0, "Si": 37.0}, "how_its_cells_were_made": "Learned potentials (NEPs) cooled 6 melts of about 139 atoms (starting temperature 2100 to 2400 K) at 4.7 to 20 K/ps, at the stated density. Of several coolings of each, the amorphous one of lowest energy was annealed by the learned potential PET-MAD. The amorphous ones were 6 from NEP89. VASP, in r²SCAN+rVV10 without spin, then relaxed each glass's atoms at 0 K. Springs hindered gas molecules from forming while it was hot. The density is an input. So fast a quench leaves far more dangling bonds than a real film has, and the composition may really crystallise or unmix.", "caution": "Some of these results are doubtful; see the notes after them.", "remarks": ["Some of these results are doubtful; see the notes after them."], "cell": "Number 5 of 6. One cell's values scatter about the glass's.", "atoms_in_the_cell": {"B": 25, "C": 7, "H": 55, "Si": 51}, "structure": {"method": "A learned potential's quench, last relaxed in r²SCAN+rVV10 by our DFT code.", "cubic_cell_side_angstrom": 11.17, "positions_angstrom": {"B": [[8.72, 6.29, 1.32], [0.36, 10.43, 6.49], [8.62, 10.14, 6.38], [9.2, 10.13, 9.19], [1.11, 6.56, 4.4], [10.24, 9.17, 6.75], [0.49, 9.51, 7.92], [9.5, 7.68, 3.64], [9.91, 0.54, 8.42], [0.47, 0.04, 8.0], [8.72, 9.17, 7.8], [8.76, 6.93, 10.87], [4.4, 5.71, 3.55], [10.06, 10.81, 5.72], [10.89, 10.32, 9.23], [8.29, 10.87, 7.94], [7.23, 6.82, 10.01], [9.07, 0.63, 6.72], [10.99, 6.81, 3.36], [5.18, 5.69, 1.98], [8.14, 7.3, 2.69], [10.79, 0.83, 6.75], [10.89, 3.97, 9.93], [10.22, 8.86, 8.57], [5.51, 6.26, 4.83]], "C": [[0.55, 3.49, 8.69], [9.18, 5.13, 7.44], [4.07, 5.52, 10.23], [9.36, 3.72, 6.97], [1.3, 6.52, 8.24], [9.28, 6.04, 6.26], [1.3, 8.09, 0.04]], "H": [[0.31, 7.62, 0.07], [1.29, 7.35, 8.92], [3.28, 7.79, 9.15], [0.52, 2.41, 8.55], [9.4, 8.47, 4.53], [6.62, 5.85, 4.55], [1.39, 5.6, 8.8], [8.61, 5.71, 5.45], [0.08, 1.84, 6.33], [9.91, 5.42, 8.2], [9.81, 1.5, 9.11], [0.15, 3.93, 7.8], [10.05, 6.63, 4.22], [7.33, 7.03, 6.69], [1.16, 9.07, 10.76], [2.24, 1.41, 6.73], [10.47, 8.23, 6.09], [8.45, 1.51, 6.22], [1.59, 3.79, 8.72], [3.61, 6.4, 10.67], [1.94, 7.51, 10.56], [1.82, 5.52, 10.99], [3.94, 6.1, 7.67], [10.09, 10.96, 4.53], [10.93, 5.18, 10.11], [2.08, 7.28, 4.26], [10.78, 4.4, 4.74], [2.32, 6.69, 2.06], [0.18, 10.45, 10.32], [1.41, 0.56, 8.65], [4.97, 5.86, 9.72], [5.32, 7.86, 7.49], [9.06, 7.07, 6.49], [9.81, 6.77, 10.33], [0.35, 6.53, 7.71], [5.91, 5.67, 7.88], [1.52, 8.94, 8.03], [10.32, 7.8, 9.05], [8.22, 5.27, 7.94], [0.76, 6.72, 5.54], [10.3, 6.0, 5.88], [2.66, 3.18, 9.91], [8.69, 10.06, 10.26], [0.17, 3.34, 10.96], [0.49, 4.61, 6.33], [6.91, 9.43, 9.4], [10.22, 3.59, 6.33], [1.27, 1.6, 10.15], [7.27, 6.63, 8.84], [8.51, 3.43, 6.36], [9.45, 2.98, 7.76], [5.09, 6.71, 1.32], [3.4, 5.06, 9.52], [7.94, 8.29, 7.88], [8.17, 0.65, 10.78]], "Si": [[4.08, 10.0, 7.27], [4.05, 0.11, 3.39], [7.24, 2.87, 8.95], [10.42, 5.53, 1.94], [4.7, 3.74, 4.05], [5.71, 1.56, 6.53], [4.11, 8.99, 9.38], [5.21, 10.83, 5.4], [0.28, 1.92, 3.07], [1.46, 9.95, 4.97], [5.62, 2.68, 10.55], [3.68, 2.37, 9.23], [7.24, 9.83, 4.98], [7.96, 3.65, 3.55], [3.45, 10.55, 10.93], [3.37, 2.52, 1.08], [4.43, 7.74, 3.89], [5.9, 6.78, 6.66], [8.44, 8.41, 0.99], [4.08, 3.18, 7.13], [6.7, 7.88, 3.89], [4.62, 4.45, 0.5], [7.14, 5.47, 2.3], [3.11, 8.51, 5.76], [9.85, 10.0, 1.98], [2.84, 2.95, 5.18], [0.76, 4.74, 0.47], [1.76, 4.94, 5.69], [7.39, 1.81, 2.28], [6.64, 0.66, 8.48], [8.95, 3.6, 10.29], [0.27, 8.83, 3.22], [10.81, 0.76, 1.2], [6.13, 4.18, 7.38], [6.57, 3.38, 5.32], [1.72, 3.53, 2.19], [2.7, 6.55, 7.01], [5.08, 1.99, 2.52], [2.03, 0.91, 4.18], [8.79, 1.73, 0.42], [2.0, 8.19, 1.74], [2.85, 0.7, 7.86], [6.22, 8.46, 10.26], [6.33, 9.89, 1.1], [1.79, 0.93, 0.19], [10.22, 3.79, 3.53], [5.58, 0.36, 10.66], [2.46, 5.38, 3.42], [7.79, 10.77, 2.88], [4.05, 9.49, 1.85], [7.6, 5.26, 11.12]]}}, "density": {"method": "It's an input.", "g_per_cm3": 2.19}, "pressure": {"method": "The static pressure at that density, in r²SCAN+rVV10 by our DFT code.", "known_error": "It was within 1.5 GPa of VASP's in 19 films. It depends on the quench, and isn't a prediction of a deposited film's stress.", "gpa": 8.4}, "thermal_conductivity": {"method": "Calculated by the harmonic theory of Allen and Feldman, in r²SCAN+rVV10 without spin, by our plane-wave PAW DFT code. That relaxed the cell's atoms again at its volume, to 0.003 eV/Å, and found its force constants by perturbation theory, at 500 eV and the k-point (¼, ¼, ¼). They were interpolated to 4×4×4 wavevectors, with the long-ranged forces of the Born charges. A mode's diffusivity sums its couplings to the others by the heat flux, and we gave that sum's delta function a Gaussian's standard deviation of 1.4 meV, which is four spacings of the lower half of the modes. The modes have Bose–Einstein statistics, and the structure is frozen at every temperature. Anharmonicity, the long free paths of sound waves, any electrons' heat and a film's interfaces are left out.", "known_error": "It failed its check, and can read far too low. For 17 films of silicon nitride, silicon and carbon at room temperature, it gave a median 0.7 of the measured value, and 0.4 to 1.0 for eight in ten. It told them apart no better than one constant does. Hydrogenated silicon came out at a third of the measured value, and a bulk diamond-like carbon at under a tenth. Three carbon films read 0.8 to 1.5 at room temperature, and 0.4 to 0.9 at 100 K.", "cautions": ["Some of these results are doubtful; see the notes after them."], "at_300_k_w_per_m_k": 0.63, "along_x_y_and_z_at_300_k_w_per_m_k": [0.703, 0.612, 0.574], "by_temperature_w_per_m_k": {"100 K": 0.366, "150 K": 0.481, "200 K": 0.552, "250 K": 0.598, "300 K": 0.63, "400 K": 0.668, "500 K": 0.69, "600 K": 0.703}, "notes_on_the_results": {"cautions": ["In this cell, halving or doubling the Gaussian changes the value at 100 K by 13%."]}}, "dielectric_response": {"method": "Perturbation theory in r²SCAN+rVV10 by our DFT code, on a shifted 2×2×2 mesh, with the ions' part from the harmonic modes at Γ. One soft mode can dominate that part in a cell.", "known_error": "These weren't checked against measurements, and defect levels in a quenched cell's gap can inflate them. In 16 cells the electronic constant was a median 7% above that of a method in VASP, and the static one 11%.", "electronic_dielectric_constant": 13.7, "static_dielectric_constant": 17.3, "mean_born_charges_e": {"B": -0.37, "C": -0.6, "H": -0.32, "Si": 0.61}}, "notes_on_the_results": {"caution": ["Some or all of this glass's cells have partly unmixed, into domains about as wide as a cell. So the values can depend on the cell's size, and needn't be a uniform glass's."], "remarks": ["The cells together hold free molecules, which a real film might lose: 2 C2H6, 1 C3H8, 2 CH4."]}, "run_times": ["r²SCAN+rVV10 relaxation, perturbation theory with a field and Allen–Feldman sums in our DFT code (138 atoms): 1,060 s on 16 vCPUs (AMD EPYC)."]}